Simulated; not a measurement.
{"material": "amorphous Si₆₁B₃₉ oxynitride with 32% N", "family": "silicate glasses and oxynitrides", "design": {"base": "Si", "second": "B", "second_percent": 39, "third": null, "third_percent": 0, "fourth": null, "fourth_percent": 0, "nitrogen": 32}, "nominal_atomic_percent": {"B": 15.26, "N": 19.48, "O": 41.4, "Si": 23.87}, "method": "One cell of this glass, which learned potentials quenched from the melt and DFT then relaxed. One cell's values scatter about the glass's. Springs kept the hot anions from pairing. So fast a quench leaves more disorder than a real glass has, and the composition may really crystallise or unmix. VASP then calculated the cells in r²SCAN+rVV10 at one k-point, without spin. A cell counts as relaxed if no force is over 0.15 eV/Å. A learned potential proposes how the ions follow a strain or a field, and directions in which it slides are pinned. That can leave one cell's modulus a fifth too high. The moduli are Voigt's averages, an upper bound. Neighbours are counted within 1.32 times the cation's usual distance to its three nearest anions, and their means are over the cations. The mean bond length averages each kind of bond's median. The formation energy is from the elements' crystals and molecules, whose runs had their own cutoff and k-meshes, with no correction. The electrons' responses are plain r²SCAN's. The spectrum is of independent electrons on a finer mesh, with the empty bands raised by HSE06's shift. Tauc's line is fitted where α is 30,000 to 200,000 per cm, and no gap is given where it ends well below the cells' lowest transitions. The index is at 633 nm, from ε∞ in a finite field, with that spectrum's dispersion.", "check_against_measurements": {"summary": "Against measurements on dense films and bulk glasses of oxides and oxynitrides, this method's mean error, and its root-mean-square error in a change, were: density 1% low and 5% (45 cases); Young's modulus 18% low and 21% (29 cases); index 1% high and 3% (34 cases); dielectric constant κ 3% low and 37% (76 cases); Tauc gap 13% low and 23% (31 cases, and 1 with no value). Over amorphous materials of all sorts, they were 1% high and 2% for 50 bond lengths, and 1% high and 13% for 53 coordination numbers. No formation energy or thermal conductivity was compared.", "properties": {"density": {"bar": "met", "least_change_taken_as_resolved": "12%"}, "Young's modulus": {"bar": "missed, with an error in a change of 21% (23% among films), against a bar of 11% and 64% for predicting no change", "least_change_taken_as_resolved": "26%"}, "refractive index": {"bar": "missed, with an error in a change of 4.1% among films, against a bar of 3.5% and 19% for predicting no change", "least_change_taken_as_resolved": "7%"}, "dielectric constant κ": {"bar": "missed, with an error in a change of 37% (45% among films), against a bar of 15% and 90% for predicting no change", "least_change_taken_as_resolved": "57%"}, "Tauc gap": {"bar": "missed, with an error in a change of 23%, against a bar of 9% and 39% for predicting no change", "least_change_taken_as_resolved": "26%"}, "mean bond length": {"bar": "missed, with an error in a change of 2.7% among films, against a bar of 2% and 22% for predicting no change", "least_change_taken_as_resolved": "4%"}, "mean coordination number": {"bar": "missed, with an error in a change of 13% (15% among films), against a bar of 10% and 69% for predicting no change", "least_change_taken_as_resolved": "17%"}}}, "caution": "Some of these results are doubtful; see the notes after them.", "atoms_in_the_cell": {"B": 15, "N": 19, "O": 42, "Si": 24}, "density_g_per_cm3": 2.247, "youngs_modulus_gpa": 77.845, "mean_coordination": 3.59, "mean_bond_length_angstrom": 1.579, "formation_energy_ev_per_atom": -2.129, "bulk_modulus_gpa": 54.762, "shear_modulus_gpa": 30.815, "failures": [], "structure_from_the_learned_potential": {"cubic_cell_side_angstrom": 10.976, "positions_angstrom": {"B": [[7.39, 8.123, 7.961], [7.522, 2.103, 6.542], [5.529, 9.953, 10.855], [10.879, 7.579, 8.676], [3.368, 3.063, 8.34], [8.78, 3.279, 4.474], [6.262, 6.587, 4.056], [3.893, 10.962, 6.527], [7.459, 0.064, 5.292], [5.216, 0.245, 4.425], [0.943, 3.418, 4.104], [3.684, 6.52, 8.143], [2.414, 7.694, 1.506], [10.263, 9.893, 8.516], [5.843, 2.69, 8.43]], "N": [[5.251, 9.092, 9.755], [8.578, 2.893, 3.056], [1.992, 8.574, 2.566], [7.093, 2.919, 7.667], [6.187, 9.092, 0.915], [3.816, 7.536, 1.218], [6.215, 2.758, 9.835], [5.883, 6.426, 10.855], [10.192, 10.929, 9.297], [8.022, 7.057, 7.179], [10.387, 8.708, 7.812], [3.395, 5.651, 7.064], [8.0, 4.981, 9.757], [7.199, 1.848, 1.29], [3.312, 6.399, 9.627], [10.14, 6.38, 8.367], [1.84, 2.815, 0.835], [7.681, 7.809, 9.394], [4.451, 7.684, 7.565]], "O": [[4.509, 9.342, 3.153], [4.618, 2.405, 1.036], [5.823, 7.168, 2.897], [3.084, 3.296, 9.646], [3.321, 7.708, 4.971], [5.539, 6.402, 5.182], [1.015, 4.917, 10.119], [1.423, 2.587, 5.051], [1.145, 0.362, 2.135], [10.193, 1.672, 0.871], [7.246, 0.749, 6.484], [6.835, 4.428, 1.364], [1.557, 6.892, 0.778], [4.6, 2.613, 7.923], [8.491, 8.481, 3.013], [6.577, 0.178, 4.247], [6.639, 9.149, 7.493], [10.412, 6.763, 5.569], [4.722, 10.553, 5.508], [8.582, 10.294, 5.05], [0.343, 2.792, 3.021], [3.762, 4.864, 0.826], [9.466, 4.366, 4.889], [0.886, 4.787, 4.257], [8.24, 6.543, 1.17], [5.908, 3.336, 3.524], [10.003, 6.276, 3.058], [5.388, 0.313, 10.813], [2.324, 3.054, 7.48], [4.483, 1.117, 3.671], [2.22, 10.163, 4.349], [8.202, 2.529, 5.437], [10.706, 9.683, 3.702], [7.583, 6.171, 3.906], [8.934, 2.369, 9.679], [2.867, 0.84, 6.358], [0.53, 2.321, 9.598], [4.007, 3.03, 5.381], [3.296, 3.39, 2.961], [4.176, 10.454, 7.749], [8.932, 0.077, 2.505], [0.963, 7.66, 9.459]], "Si": [[8.527, 6.878, 2.751], [3.391, 3.397, 1.342], [10.208, 1.456, 9.969], [4.451, 2.721, 3.879], [5.122, 8.332, 2.027], [7.729, 3.332, 9.241], [1.709, 6.404, 10.198], [5.07, 9.139, 8.079], [7.029, 3.201, 2.377], [2.665, 2.404, 6.053], [9.689, 7.273, 6.91], [4.182, 6.798, 6.082], [4.209, 6.261, 0.099], [6.367, 8.022, 10.478], [9.125, 9.847, 3.571], [8.469, 6.358, 8.805], [0.754, 1.888, 1.759], [1.179, 9.99, 3.09], [10.455, 5.573, 4.436], [1.561, 3.398, 10.216], [3.115, 8.866, 3.89], [7.26, 5.543, 0.304], [5.865, 1.796, 0.207], [8.731, 1.55, 1.957]]}}, "structure_relaxed_by_dft": {"cubic_cell_side_angstrom": 10.946, "positions_angstrom": {"B": [[7.354, 8.117, 7.905], [7.516, 2.098, 6.515], [5.524, 9.94, 10.819], [10.853, 7.553, 8.622], [3.354, 3.052, 8.334], [8.817, 3.265, 4.489], [6.25, 6.528, 4.046], [3.86, 10.923, 6.495], [7.396, 0.035, 5.266], [5.167, 0.194, 4.371], [0.954, 3.436, 4.082], [3.667, 6.485, 8.134], [2.417, 7.676, 1.534], [10.239, 9.867, 8.466], [5.821, 2.668, 8.41]], "N": [[5.25, 9.077, 9.72], [8.558, 2.869, 3.079], [1.995, 8.551, 2.595], [7.069, 2.906, 7.637], [6.185, 9.071, 0.91], [3.818, 7.538, 1.233], [6.206, 2.756, 9.813], [5.86, 6.403, 10.808], [10.141, 10.864, 9.301], [7.984, 7.057, 7.112], [10.373, 8.688, 7.751], [3.361, 5.622, 7.056], [7.974, 4.975, 9.698], [7.178, 1.846, 1.302], [3.279, 6.395, 9.614], [10.117, 6.36, 8.278], [1.831, 2.802, 0.835], [7.655, 7.783, 9.337], [4.507, 7.619, 7.556]], "O": [[4.496, 9.37, 3.14], [4.61, 2.421, 1.056], [5.803, 7.179, 2.927], [3.074, 3.316, 9.635], [3.369, 7.702, 4.982], [5.535, 6.298, 5.171], [0.978, 4.907, 10.112], [1.405, 2.613, 5.052], [1.132, 0.354, 2.157], [10.165, 1.654, 0.874], [7.15, 0.769, 6.417], [6.838, 4.422, 1.358], [1.559, 6.871, 0.81], [4.574, 2.565, 7.919], [8.456, 8.444, 3.004], [6.531, 0.104, 4.2], [6.626, 9.174, 7.453], [10.39, 6.798, 5.499], [4.672, 10.483, 5.472], [8.535, 10.24, 5.056], [0.332, 2.791, 3.016], [3.732, 4.876, 0.854], [9.488, 4.379, 4.864], [0.929, 4.812, 4.199], [8.217, 6.546, 1.123], [5.894, 3.345, 3.53], [9.989, 6.253, 2.996], [5.358, 0.327, 10.789], [2.3, 3.049, 7.48], [4.457, 1.122, 3.659], [2.207, 10.141, 4.378], [8.328, 2.498, 5.491], [10.671, 9.637, 3.732], [7.565, 6.099, 3.844], [8.912, 2.356, 9.661], [2.858, 0.857, 6.325], [0.533, 2.294, 9.571], [4.003, 3.044, 5.386], [3.269, 3.385, 2.973], [4.13, 10.402, 7.717], [8.922, 0.063, 2.509], [0.909, 7.646, 9.478]], "Si": [[8.508, 6.848, 2.709], [3.371, 3.4, 1.353], [10.179, 1.434, 9.944], [4.438, 2.725, 3.883], [5.125, 8.335, 2.035], [7.715, 3.321, 9.203], [1.676, 6.393, 10.196], [5.06, 9.108, 8.045], [7.022, 3.207, 2.387], [2.651, 2.421, 6.044], [9.65, 7.285, 6.845], [4.193, 6.737, 6.078], [4.19, 6.26, 0.112], [6.36, 8.001, 10.443], [9.091, 9.803, 3.578], [8.449, 6.34, 8.732], [0.75, 1.879, 1.764], [1.17, 9.955, 3.117], [10.462, 5.587, 4.388], [1.542, 3.392, 10.192], [3.124, 8.859, 3.911], [7.24, 5.524, 0.275], [5.846, 1.802, 0.221], [8.703, 1.539, 1.972]]}}, "notes_on_the_results": {"known_limit": "Over the 6 cells of amorphous Si₆₁B₃₉ oxynitride with 32% N, 10 of the 90 B atoms have only two neighbours. The learned potential's fast quench often leaves such atoms, so boron's coordination here, and the properties that depend on it, needn't be a real glass's."}, "run_times": ["melt and quench on the learned potential PET-MAD-S 1.6 (with VASP's single points, to correct its pressure), 6 runs (97 to 100 atoms): 7,055 to 7,479 s each on 4 vCPUs (AMD EPYC).", "r²SCAN+rVV10 relaxation in VASP, 6 runs (97 to 100 atoms): 243 to 491 s each on 16 vCPUs (AMD EPYC).", "r²SCAN response to a field in VASP, 4 runs (97 to 100 atoms): 661 to 1,647 s each on 16 vCPUs (AMD EPYC).", "r²SCAN response to a field in VASP (again, by damped steps, as the Born charges had missed their sum rule), 3 runs (97 to 100 atoms): 1,321 to 1,848 s each on 16 vCPUs (AMD EPYC).", "r²SCAN+rVV10 force constants in VASP, 4 runs (97 to 100 atoms): 251 to 599 s each on 16 vCPUs (AMD EPYC).", "r²SCAN+rVV10 elastic constants in VASP, 6 runs (97 to 100 atoms): 565 to 979 s each on 16 vCPUs (AMD EPYC, Intel Xeon).", "HSE06 levels in VASP, 4 runs (97 to 100 atoms): 62 to 152 s each on 16 vCPUs (AMD EPYC).", "r²SCAN optical spectrum in VASP, 4 runs (97 to 100 atoms): 313 to 574 s each on 16 vCPUs (AMD EPYC)."]}